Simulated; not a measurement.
{"material": "amorphous Hf₀.₆Y₀.₄O₁.₈ on InP", "family": "amorphous insulators on silicon, germanium and other cubic channels", "design": {"channel": "InP", "host": "Hf", "guest": "Y", "share": 0.4, "nitrogen": 0}, "what": "one periodic stack of amorphous Hf₀.₆Y₀.₄O₁.₈ and InP(001), with two interfaces", "formula": "Hf30In48Y20O102P40", "method": "A stack is periodic, with two abrupt interfaces on InP(001), and has no native oxide, interlayer, hydrogen or fixed charge. Both of the channel's faces end in In. The insulator has just enough extra anions to take the electrons of the faces' cut bonds. The insulator was melted and quenched between the faces by the learned potential PET-MAD, with every mass set to 25 u, under restraints that keep the channel whole, its back bonds free of anions, the anions apart and the film unpolarised. Then r²SCAN relaxed it for up to about eight steps at one k-point, with the channel's inner planes held, and lined up the two sides by the potentials at their atoms. The insulator's edges are medians over 6 cells of the glass alone, which PET-MAD quenched and r²SCAN relaxed. They are from PBE0 with 1/ε∞ of exact exchange, in one snapshot of PET-MAD's zero-point and 300 K vibrations. The channel's edges are HSE06's at r²SCAN's lattice, with the valence edge raised as spin–orbit coupling raises r²SCAN's. The code is our DFT code, but for the channel's lattice and spin–orbit shift and the glass's ε∞, which are VASP's.", "check_against_measurements": {"summary": "This method failed its check, against internal photoemission from one group on 12 channels and photoemission from seven groups on silicon. Between channels, a change in the insulator's conduction edge over the channel's valence edge was 0.68 eV off (root mean square), where 0.5 was allowed and predicting no change gives 0.70. A change of insulator was 0.69 eV off for electrons, against 0.64, and 0.87 for holes, against 0.92. Without silica, both were about twice as far off as predicting no change. Against internal photoemission, the conduction edges of insulators other than silica lay 0.5 eV too low on silicon, on average, and 0.5 eV too high on germanium. Barriers for holes were 0.7 eV too high on average, and Al₂O₃'s and HfO₂'s on silicon 0.9 to 2.3 eV too high. Nine of the alloy channels weren't compared, SiGe among them. The channel's gap, which the barrier for electrons subtracts, is unchecked, as are the density, the permittivity and the bonds.", "properties": {}}, "caveats": ["The potential feels no long-range field, and it sets where the ions near the interface end up, and so the interface's dipole. Melting eight pairs again in r²SCAN moved their mean barriers by up to 0.7 eV, and the standard errors leave that out.", "A stack has a gap if r²SCAN gives it over 0.3 eV at its one k-point. The others are averaged in, and the mean is unsound if they are the majority.", "By our own rule, a cell is partly crystallised if its cations' strongest Bragg peak is over half a perfect crystal's. Glassy ones have 0.15 to 0.4 of it, and some lie between.", "The hybrid's gaps of these glasses can miss those of real films by about 2 eV either way. Silica's is 9.9 eV against a measured 8.9 (Afanas'ev and Stesmans, 2000)."], "this_stack": {"electron_barrier_ev": 2.617, "hole_barrier_ev": 2.281, "r2scan_gap_at_one_k_point_ev": 1.656}, "mean_of_all_stacks": {"electron_barrier_ev": 2.725, "hole_barrier_ev": 2.173, "percent_with_a_gap": 100.0}, "partly_crystallised": false, "strongest_bragg_peak_of_the_cations": 0.226, "mean_atom_of_the_channel_faces": {"bonds_to_insulator_anions": 2.562, "bonds_to_insulator_cations": 0.0, "bonds_along_the_face": 0.0, "share_with_under_four_bonds": 0.062}, "largest_force_left_ev_angstrom": 0.049, "quench_ps": 13.8, "structure_from_learned_potential": {"lattice_angstrom": [[11.81, 0.0, 0.0], [0.0, 11.81, 0.0], [0.0, 0.0, 31.18]], "sites_fractional": [["In", 0.0278, 0.0296, 0.484], ["In", 0.256, 0.2459, 0.4619], ["In", 0.0574, 0.5481, 0.4803], ["In", 0.273, 0.7948, 0.4688], ["In", 0.4991, 0.0462, 0.4882], ["In", 0.7139, 0.2461, 0.464], ["In", 0.5045, 0.5647, 0.4914], ["In", 0.7583, 0.7548, 0.4724], ["P", 0.1225, 0.3828, 0.4262], ["P", 0.3963, 0.1281, 0.4225], ["P", 0.1222, 0.8987, 0.4243], ["P", 0.3795, 0.6369, 0.4273], ["P", 0.616, 0.4097, 0.4299], ["P", 0.8741, 0.129, 0.4311], ["P", 0.6228, 0.8835, 0.4306], ["P", 0.8911, 0.6246, 0.4305], ["In", 0.9979, 0.2526, 0.3798], ["In", 0.2574, 0.0071, 0.3775], ["In", 0.0057, 0.7574, 0.3799], ["In", 0.2549, 0.504, 0.3793], ["In", 0.512, 0.2658, 0.3782], ["In", 0.7506, 0.9986, 0.3805], ["In", 0.5095, 0.7578, 0.3793], ["In", 0.7584, 0.5063, 0.3801], ["P", 0.125, 0.125, 0.3314], ["P", 0.375, 0.375, 0.3314], ["P", 0.125, 0.625, 0.3314], ["P", 0.375, 0.875, 0.3314], ["P", 0.625, 0.125, 0.3314], ["P", 0.875, 0.375, 0.3314], ["P", 0.625, 0.625, 0.3314], ["P", 0.875, 0.875, 0.3314], ["In", 0.0, 0.0, 0.2841], ["In", 0.25, 0.25, 0.2841], ["In", 0.0, 0.5, 0.2841], ["In", 0.25, 0.75, 0.2841], ["In", 0.5, 0.0, 0.2841], ["In", 0.75, 0.25, 0.2841], ["In", 0.5, 0.5, 0.2841], ["In", 0.75, 0.75, 0.2841], ["P", 0.125, 0.375, 0.2367], ["P", 0.375, 0.125, 0.2367], ["P", 0.125, 0.875, 0.2367], ["P", 0.375, 0.625, 0.2367], ["P", 0.625, 0.375, 0.2367], ["P", 0.875, 0.125, 0.2367], ["P", 0.625, 0.875, 0.2367], ["P", 0.875, 0.625, 0.2367], ["In", 0.0, 0.25, 0.1894], ["In", 0.25, 0.0, 0.1894], ["In", 0.0, 0.75, 0.1894], ["In", 0.25, 0.5, 0.1894], ["In", 0.5, 0.25, 0.1894], ["In", 0.75, 0.0, 0.1894], ["In", 0.5, 0.75, 0.1894], ["In", 0.75, 0.5, 0.1894], ["P", 0.125, 0.125, 0.142], ["P", 0.375, 0.375, 0.142], ["P", 0.125, 0.625, 0.142], ["P", 0.375, 0.875, 0.142], ["P", 0.625, 0.125, 0.142], ["P", 0.875, 0.375, 0.142], ["P", 0.625, 0.625, 0.142], ["P", 0.875, 0.875, 0.142], ["In", 0.0021, 0.9968, 0.0934], ["In", 0.2489, 0.2484, 0.0934], ["In", 0.0038, 0.4972, 0.0938], ["In", 0.2503, 0.7532, 0.0927], ["In", 0.5009, 0.9932, 0.094], ["In", 0.7566, 0.2445, 0.0969], ["In", 0.4992, 0.5016, 0.0951], ["In", 0.7642, 0.7398, 0.0948], ["P", 0.1187, 0.3702, 0.0434], ["P", 0.3698, 0.1143, 0.0468], ["P", 0.1187, 0.8672, 0.044], ["P", 0.3828, 0.6292, 0.0443], ["P", 0.6319, 0.3718, 0.053], ["P", 0.881, 0.131, 0.0459], ["P", 0.6334, 0.8589, 0.0495], ["P", 0.8868, 0.6197, 0.043], ["In", 0.9907, 0.2526, 0.9865], ["In", 0.2145, 0.018, 0.9988], ["In", 0.0217, 0.7185, 0.9867], ["In", 0.2671, 0.4861, 0.0037], ["In", 0.5081, 0.2446, 0.01], ["In", 0.7347, 0.0108, 0.0087], ["In", 0.5412, 0.7211, 0.9955], ["In", 0.7543, 0.4871, 0.0027], ["O", 0.0285, 0.3164, 0.9197], ["O", 0.8464, 0.1123, 0.8673], ["O", 0.4301, 0.8399, 0.6684], ["Hf", 0.2689, 0.2754, 0.7364], ["Hf", 0.4788, 0.2967, 0.5518], ["O", 0.1806, 0.1837, 0.5825], ["Hf", 0.5411, 0.0069, 0.9327], ["Hf", 0.0887, 0.6259, 0.7041], ["O", 0.4007, 0.8949, 0.5833], ["Hf", 0.0597, 0.891, 0.6435], ["O", 0.5566, 0.4598, 0.5453], ["Y", 0.986, 0.1735, 0.587], ["O", 0.0399, 0.9508, 0.7108], ["O", 0.3699, 0.3538, 0.8779], ["Hf", 0.4957, 0.2356, 0.8772], ["Y", 0.7889, 0.9575, 0.5634], ["O", 0.8727, 0.8315, 0.5148], ["O", 0.3072, 0.7594, 0.8765], ["Hf", 0.5956, 0.7882, 0.6546], ["O", 0.24, 0.4682, 0.9374], ["O", 0.1897, 0.4742, 0.5168], ["O", 0.1949, 0.7196, 0.9579], ["O", 0.3606, 0.8577, 0.7516], ["Hf", 0.331, 0.8119, 0.9383], ["O", 0.2188, 0.5299, 0.6942], ["Y", 0.1732, 0.363, 0.8471], ["O", 0.616, 0.1027, 0.8842], ["O", 0.8517, 0.8658, 0.8677], ["Hf", 0.4247, 0.9997, 0.7059], ["Y", 0.9486, 0.5921, 0.81], ["Y", 0.4891, 0.4847, 0.9296], ["O", 0.7422, 0.11, 0.5999], ["O", 0.1398, 0.7073, 0.501], ["O", 0.9871, 0.5832, 0.9385], ["Hf", 0.5297, 0.8132, 0.7694], ["Hf", 0.6945, 0.4583, 0.8309], ["O", 0.0378, 0.0654, 0.6408], ["O", 0.3566, 0.9285, 0.5023], ["Y", 0.5489, 0.0539, 0.6056], ["O", 0.6836, 0.3799, 0.6863], ["O", 0.3585, 0.3749, 0.594], ["O", 0.8122, 0.4194, 0.7872], ["Y", 0.2321, 0.6217, 0.557], ["O", 0.5608, 0.2569, 0.6087], ["Hf", 0.8314, 0.6588, 0.6596], ["Hf", 0.6801, 0.0372, 0.7277], ["O", 0.9603, 0.5284, 0.6553], ["O", 0.6145, 0.1284, 0.9778], ["O", 0.1814, 0.1184, 0.5], ["O", 0.6876, 0.1282, 0.7872], ["O", 0.4715, 0.4861, 0.6768], ["O", 0.0362, 0.4848, 0.8608], ["O", 0.4425, 0.331, 0.7509], ["O", 0.2533, 0.9604, 0.9357], ["Y", 0.8769, 0.4122, 0.7174], ["O", 0.8131, 0.5556, 0.8608], ["O", 0.1976, 0.1804, 0.8806], ["O", 0.5656, 0.3184, 0.8239], ["O", 0.2581, 0.9896, 0.6925], ["Hf", 0.4879, 0.7238, 0.8649], ["Y", 0.2671, 0.2733, 0.9388], ["O", 0.7573, 0.8044, 0.6754], ["Hf", 0.262, 0.0192, 0.5479], ["Y", 0.296, 0.025, 0.8695], ["Hf", 0.6158, 0.5376, 0.7117], ["O", 0.9721, 0.7497, 0.6796], ["O", 0.0397, 0.9862, 0.8824], ["O", 0.9198, 0.0757, 0.5352], ["Hf", 0.9521, 0.4926, 0.5911], ["O", 0.5878, 0.2083, 0.508], ["Hf", 0.1913, 0.8864, 0.7372], ["O", 0.7908, 0.3404, 0.8686], ["O", 0.7021, 0.888, 0.7607], ["O", 0.3575, 0.1339, 0.7453], ["O", 0.0188, 0.3484, 0.5663], ["O", 0.0221, 0.2465, 0.8329], ["Hf", 0.9722, 0.1351, 0.6983], ["Y", 0.2312, 0.134, 0.6491], ["O", 0.9024, 0.983, 0.7934], ["O", 0.164, 0.9113, 0.8031], ["O", 0.4647, 0.8835, 0.9734], ["O", 0.9414, 0.8731, 0.5975], ["O", 0.9114, 0.242, 0.7419], ["O", 0.9139, 0.1242, 0.9431], ["Y", 0.7422, 0.2828, 0.627], ["O", 0.5213, 0.9926, 0.7622], ["Hf", 0.6666, 0.5759, 0.5807], ["Hf", 0.0211, 0.1594, 0.8868], ["O", 0.4549, 0.9051, 0.8902], ["O", 0.1341, 0.1947, 0.7094], ["Y", 0.7471, 0.2154, 0.9194], ["O", 0.5457, 0.6938, 0.5957], ["Hf", 0.2047, 0.3523, 0.5618], ["O", 0.2099, 0.959, 0.6102], ["O", 0.5682, 0.7103, 0.7194], ["O", 0.8362, 0.374, 0.9595], ["Y", 0.7316, 0.9699, 0.8292], ["Y", 0.2427, 0.716, 0.8118], ["Hf", 0.3168, 0.4885, 0.6465], ["O", 0.4183, 0.1097, 0.6536], ["O", 0.3371, 0.3117, 0.5162], ["O", 0.2454, 0.3708, 0.7862], ["O", 0.1832, 0.7897, 0.6765], ["O", 0.412, 0.1321, 0.9225], ["O", 0.1374, 0.7567, 0.5944], ["O", 0.1696, 0.4818, 0.6036], ["O", 0.5962, 0.5122, 0.7759], ["O", 0.5899, 0.9666, 0.6784], ["O", 0.4198, 0.1337, 0.8309], ["Hf", 0.5156, 0.8096, 0.5499], ["Y", 0.1536, 0.6089, 0.9004], ["O", 0.8317, 0.0364, 0.7023], ["O", 0.7867, 0.4298, 0.5874], ["Y", 0.4216, 0.4652, 0.8082], ["O", 0.4585, 0.6819, 0.9305], ["O", 0.2614, 0.5453, 0.8408], ["O", 0.5979, 0.8168, 0.831], ["O", 0.3057, 0.3157, 0.6749], ["O", 0.6356, 0.8809, 0.6007], ["O", 0.4156, 0.1173, 0.5544], ["O", 0.4318, 0.689, 0.8047], ["Hf", 0.5105, 0.1852, 0.7782], ["O", 0.4008, 0.3629, 0.9794], ["O", 0.9388, 0.8553, 0.9632], ["O", 0.5752, 0.168, 0.7154], ["O", 0.0074, 0.5281, 0.7457], ["O", 0.1466, 0.7213, 0.7522], ["Hf", 0.0192, 0.7869, 0.5464], ["O", 0.9236, 0.7606, 0.7872], ["O", 0.8247, 0.64, 0.5938], ["O", 0.397, 0.693, 0.5245], ["O", 0.5898, 0.3305, 0.9183], ["O", 0.6043, 0.9506, 0.5278], ["O", 0.5454, 0.5522, 0.8629], ["O", 0.0006, 0.6007, 0.5454], ["O", 0.7854, 0.5789, 0.7147], ["O", 0.0744, 0.717, 0.8473], ["Hf", 0.9128, 0.4573, 0.9049], ["Hf", 0.9983, 0.8755, 0.8292], ["Y", 0.8512, 0.2301, 0.8079], ["O", 0.6623, 0.608, 0.6479], ["Y", 0.4951, 0.2956, 0.6762], ["O", 0.7166, 0.9607, 0.9414], ["O", 0.1489, 0.1668, 0.975], ["O", 0.6448, 0.6716, 0.5201], ["O", 0.1174, 0.922, 0.5307], ["Hf", 0.3024, 0.8101, 0.6296], ["O", 0.3309, 0.6445, 0.6185], ["Hf", 0.8857, 0.9548, 0.9202], ["O", 0.9144, 0.2539, 0.6533], ["O", 0.6196, 0.5704, 0.9729], ["Y", 0.877, 0.8607, 0.7329]]}, "structure_after_r2scan": {"lattice_angstrom": [[11.81, 0.0, 0.0], [0.0, 11.81, 0.0], [0.0, 0.0, 31.18]], "sites_fractional": [["In", 0.0169, 0.0245, 0.4836], ["In", 0.2476, 0.2407, 0.4621], ["In", 0.0484, 0.5422, 0.48], ["In", 0.2661, 0.7877, 0.4695], ["In", 0.4861, 0.0457, 0.4898], ["In", 0.7085, 0.2441, 0.4658], ["In", 0.4963, 0.5612, 0.4908], ["In", 0.7504, 0.7498, 0.4717], ["P", 0.117, 0.3799, 0.4261], ["P", 0.3913, 0.1264, 0.4228], ["P", 0.1178, 0.8956, 0.425], ["P", 0.375, 0.6339, 0.4269], ["P", 0.613, 0.4075, 0.4305], ["P", 0.8676, 0.1277, 0.4312], ["P", 0.6173, 0.8829, 0.4314], ["P", 0.886, 0.6221, 0.4302], ["In", 0.9938, 0.249, 0.3796], ["In", 0.2537, 0.0032, 0.3781], ["In", 0.0031, 0.7552, 0.3802], ["In", 0.2514, 0.5002, 0.3795], ["In", 0.5099, 0.2637, 0.3789], ["In", 0.7469, 0.9952, 0.3809], ["In", 0.507, 0.7557, 0.3797], ["In", 0.7553, 0.5032, 0.3801], ["P", 0.125, 0.125, 0.3314], ["P", 0.375, 0.375, 0.3314], ["P", 0.125, 0.625, 0.3314], ["P", 0.375, 0.875, 0.3314], ["P", 0.625, 0.125, 0.3314], ["P", 0.875, 0.375, 0.3314], ["P", 0.625, 0.625, 0.3314], ["P", 0.875, 0.875, 0.3314], ["In", 0.0, 0.0, 0.2841], ["In", 0.25, 0.25, 0.2841], ["In", 0.0, 0.5, 0.2841], ["In", 0.25, 0.75, 0.2841], ["In", 0.5, 0.0, 0.2841], ["In", 0.75, 0.25, 0.2841], ["In", 0.5, 0.5, 0.2841], ["In", 0.75, 0.75, 0.2841], ["P", 0.125, 0.375, 0.2367], ["P", 0.375, 0.125, 0.2367], ["P", 0.125, 0.875, 0.2367], ["P", 0.375, 0.625, 0.2367], ["P", 0.625, 0.375, 0.2367], ["P", 0.875, 0.125, 0.2367], ["P", 0.625, 0.875, 0.2367], ["P", 0.875, 0.625, 0.2367], ["In", 0.0, 0.25, 0.1894], ["In", 0.25, 0.0, 0.1894], ["In", 0.0, 0.75, 0.1894], ["In", 0.25, 0.5, 0.1894], ["In", 0.5, 0.25, 0.1894], ["In", 0.75, 0.0, 0.1894], ["In", 0.5, 0.75, 0.1894], ["In", 0.75, 0.5, 0.1894], ["P", 0.125, 0.125, 0.142], ["P", 0.375, 0.375, 0.142], ["P", 0.125, 0.625, 0.142], ["P", 0.375, 0.875, 0.142], ["P", 0.625, 0.125, 0.142], ["P", 0.875, 0.375, 0.142], ["P", 0.625, 0.625, 0.142], ["P", 0.875, 0.875, 0.142], ["In", 0.0021, 0.9956, 0.093], ["In", 0.2466, 0.2498, 0.0926], ["In", 0.0027, 0.4971, 0.0936], ["In", 0.249, 0.7535, 0.0924], ["In", 0.499, 0.9941, 0.0937], ["In", 0.756, 0.2443, 0.0967], ["In", 0.4974, 0.5017, 0.0948], ["In", 0.7614, 0.7418, 0.0945], ["P", 0.112, 0.3675, 0.0427], ["P", 0.3647, 0.1121, 0.0461], ["P", 0.1134, 0.8622, 0.0433], ["P", 0.3769, 0.6249, 0.0437], ["P", 0.626, 0.3676, 0.0528], ["P", 0.8756, 0.1269, 0.0454], ["P", 0.6266, 0.8563, 0.0489], ["P", 0.88, 0.6162, 0.0432], ["In", 0.9809, 0.2453, 0.9859], ["In", 0.2098, 0.0135, 0.9983], ["In", 0.0119, 0.7108, 0.9864], ["In", 0.2567, 0.4853, 0.0017], ["In", 0.5015, 0.2433, 0.0082], ["In", 0.7277, 0.0075, 0.0077], ["In", 0.5331, 0.7171, 0.9951], ["In", 0.747, 0.4832, 0.0027], ["O", 0.0112, 0.3063, 0.9192], ["O", 0.8324, 0.1024, 0.8674], ["O", 0.4173, 0.8287, 0.6692], ["Hf", 0.2555, 0.2656, 0.7362], ["Hf", 0.468, 0.2927, 0.552], ["O", 0.1678, 0.1753, 0.5828], ["Hf", 0.5276, 0.9993, 0.9329], ["Hf", 0.0738, 0.6165, 0.7036], ["O", 0.3917, 0.888, 0.585], ["Hf", 0.0466, 0.8822, 0.6432], ["O", 0.546, 0.4552, 0.5448], ["Y", 0.9703, 0.1647, 0.5876], ["O", 0.0261, 0.9415, 0.711], ["O", 0.357, 0.343, 0.8768], ["Hf", 0.4832, 0.2259, 0.8766], ["Y", 0.7786, 0.9497, 0.5633], ["O", 0.8632, 0.8264, 0.5143], ["O", 0.2931, 0.7485, 0.8768], ["Hf", 0.5827, 0.7795, 0.6541], ["O", 0.2235, 0.4575, 0.9362], ["O", 0.1778, 0.4667, 0.5175], ["O", 0.1846, 0.7059, 0.9586], ["O", 0.345, 0.8458, 0.7525], ["Hf", 0.3186, 0.8019, 0.9383], ["O", 0.2048, 0.5213, 0.6944], ["Y", 0.1578, 0.3528, 0.8473], ["O", 0.6022, 0.0929, 0.8841], ["O", 0.8378, 0.856, 0.8677], ["Hf", 0.412, 0.9904, 0.7044], ["Y", 0.9332, 0.5815, 0.8093], ["Y", 0.4842, 0.4782, 0.9301], ["O", 0.7359, 0.1043, 0.5995], ["O", 0.1313, 0.7006, 0.5012], ["O", 0.9727, 0.5753, 0.9378], ["Hf", 0.5142, 0.8019, 0.7689], ["Hf", 0.68, 0.448, 0.8303], ["O", 0.025, 0.0567, 0.641], ["O", 0.3472, 0.9221, 0.5036], ["Y", 0.538, 0.0458, 0.6043], ["O", 0.6699, 0.3698, 0.6867], ["O", 0.3458, 0.3706, 0.5939], ["O", 0.7993, 0.4105, 0.787], ["Y", 0.2222, 0.6135, 0.5573], ["O", 0.549, 0.2489, 0.6085], ["Hf", 0.8174, 0.6482, 0.6593], ["Hf", 0.6662, 0.026, 0.7274], ["O", 0.9472, 0.5196, 0.6553], ["O", 0.6064, 0.1231, 0.9769], ["O", 0.1712, 0.1135, 0.4999], ["O", 0.6729, 0.1166, 0.7868], ["O", 0.4573, 0.4762, 0.6771], ["O", 0.0209, 0.475, 0.8603], ["O", 0.4284, 0.3197, 0.7508], ["O", 0.2402, 0.95, 0.9354], ["Y", 0.863, 0.4013, 0.7173], ["O", 0.7973, 0.5463, 0.8606], ["O", 0.1836, 0.1714, 0.881], ["O", 0.5533, 0.3068, 0.8236], ["O", 0.2456, 0.9777, 0.6915], ["Hf", 0.4738, 0.7149, 0.8646], ["Y", 0.258, 0.2667, 0.9385], ["O", 0.7437, 0.7935, 0.6755], ["Hf", 0.2486, 0.0138, 0.548], ["Y", 0.2808, 0.0156, 0.8693], ["Hf", 0.602, 0.5279, 0.7117], ["O", 0.9582, 0.7404, 0.679], ["O", 0.0259, 0.9758, 0.8823], ["O", 0.9089, 0.0688, 0.5348], ["Hf", 0.9437, 0.4847, 0.5908], ["O", 0.5781, 0.2078, 0.5087], ["Hf", 0.1774, 0.8768, 0.737], ["O", 0.7754, 0.3306, 0.8681], ["O", 0.6872, 0.8776, 0.7604], ["O", 0.343, 0.1237, 0.7441], ["O", 0.0063, 0.3391, 0.5659], ["O", 0.0079, 0.2355, 0.8328], ["Hf", 0.9585, 0.125, 0.6988], ["Y", 0.2174, 0.1249, 0.6494], ["O", 0.8884, 0.9724, 0.7932], ["O", 0.1495, 0.9014, 0.8031], ["O", 0.4508, 0.8769, 0.9737], ["O", 0.9304, 0.8651, 0.5969], ["O", 0.8979, 0.2317, 0.7424], ["O", 0.9011, 0.1129, 0.9434], ["Y", 0.7299, 0.2771, 0.6267], ["O", 0.5059, 0.9814, 0.761], ["Hf", 0.6562, 0.5713, 0.5799], ["Hf", 0.007, 0.1489, 0.8867], ["O", 0.4407, 0.8964, 0.8907], ["O", 0.1211, 0.183, 0.7098], ["Y", 0.7344, 0.2062, 0.9194], ["O", 0.5343, 0.6883, 0.5954], ["Hf", 0.192, 0.3441, 0.5618], ["O", 0.1969, 0.9511, 0.6098], ["O", 0.5547, 0.6998, 0.7191], ["O", 0.8216, 0.3677, 0.9588], ["Y", 0.7176, 0.9589, 0.8289], ["Y", 0.2288, 0.7069, 0.8112], ["Hf", 0.3036, 0.4801, 0.647], ["O", 0.4051, 0.1004, 0.6526], ["O", 0.3261, 0.306, 0.5166], ["O", 0.2327, 0.3574, 0.787], ["O", 0.1697, 0.7807, 0.6764], ["O", 0.3998, 0.1246, 0.9231], ["O", 0.126, 0.7493, 0.594], ["O", 0.1538, 0.4732, 0.6039], ["O", 0.5816, 0.5015, 0.7758], ["O", 0.5773, 0.957, 0.6772], ["O", 0.406, 0.123, 0.8306], ["Hf", 0.5043, 0.805, 0.5496], ["Y", 0.139, 0.5995, 0.8994], ["O", 0.8181, 0.0263, 0.7024], ["O", 0.7774, 0.4228, 0.5871], ["Y", 0.4059, 0.4535, 0.8092], ["O", 0.4486, 0.6749, 0.9304], ["O", 0.2456, 0.5356, 0.84], ["O", 0.5818, 0.8087, 0.8306], ["O", 0.2911, 0.3065, 0.6746], ["O", 0.6266, 0.8731, 0.6004], ["O", 0.4041, 0.1118, 0.5537], ["O", 0.4179, 0.6782, 0.8047], ["Hf", 0.4964, 0.1739, 0.7778], ["O", 0.3911, 0.3609, 0.9787], ["O", 0.9261, 0.8469, 0.9635], ["O", 0.56, 0.1561, 0.7149], ["O", 0.9932, 0.519, 0.7452], ["O", 0.1308, 0.7122, 0.7517], ["Hf", 0.0093, 0.7798, 0.5456], ["O", 0.9075, 0.7502, 0.7873], ["O", 0.8132, 0.6335, 0.5935], ["O", 0.3859, 0.6883, 0.5246], ["O", 0.5763, 0.32, 0.9186], ["O", 0.5898, 0.9515, 0.5301], ["O", 0.5315, 0.5419, 0.8627], ["O", 0.9895, 0.5932, 0.5449], ["O", 0.7712, 0.5689, 0.7146], ["O", 0.0601, 0.7072, 0.8465], ["Hf", 0.8974, 0.4497, 0.9045], ["Hf", 0.9838, 0.8652, 0.8291], ["Y", 0.8363, 0.2202, 0.8081], ["O", 0.6491, 0.5971, 0.6471], ["Y", 0.4813, 0.2851, 0.6761], ["O", 0.7034, 0.9517, 0.9414], ["O", 0.1397, 0.1609, 0.9748], ["O", 0.6339, 0.6694, 0.5196], ["O", 0.1059, 0.9162, 0.5303], ["Hf", 0.29, 0.8024, 0.6299], ["O", 0.3174, 0.6362, 0.619], ["Hf", 0.8721, 0.9446, 0.9202], ["O", 0.9009, 0.2458, 0.6543], ["O", 0.6126, 0.5658, 0.9723], ["Y", 0.863, 0.8499, 0.7327]]}, "definitions": "The barrier for holes is the channel's valence edge less the insulator's, and that for electrons is the insulator's conduction edge less the channel's. By our own rule, the glass's valence edge passes over one filled level for every 20 anions, which in oxides usually puts it 0.2 to 0.7 eV under the highest, and with nitrogen can put it further. Its conduction edge passes over up to as many empty levels that are spread over fewer than ten atoms.", "run_times": ["r²SCAN and HSE06 on the channel's crystal in our DFT code (8 atoms): 28 s on 16 vCPUs (AMD EPYC).", "melt, quench and vibrations of the glass with PET-MAD, 6 runs (98 atoms): 840 to 2,574 s each on 4 vCPUs (AMD EPYC, Intel Xeon).", "r²SCAN relaxation of the glass in our DFT code, 6 runs (98 atoms): 110 to 1,325 s each on 16 vCPUs (AMD EPYC, Intel Xeon).", "levels of the glass in our DFT code, once with HSE06 and twice with dielectric-dependent PBE0, 6 runs (98 atoms): 412 to 1,794 s each on 16 vCPUs (AMD EPYC, Intel Xeon).", "melt and quench of the insulator on the channel with PET-MAD, 10 runs (240 atoms): 470 to 1,555 s each on 16 vCPUs (AMD EPYC, Intel Xeon).", "r²SCAN relaxation of the stack in our DFT code, 10 runs (240 atoms): 395 to 1,378 s each on 16 vCPUs (AMD EPYC, Intel Xeon)."]}